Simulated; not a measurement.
{"title": "Ligand's substitution by a radical, on α-cristobalite SiO₂(101) with 4.9 single silanols per nm²: first SiH(NMe₂)₃ binds at O–H and loses NMe₂ as HNMe₂; and in this step the radical O replaces the grafted group's NMe₂, which leaves as a radical", "sort": "ligand's substitution by a radical", "process": "Steps of this sort occur in a plasma's half-cycle of atomic layer deposition. These molecules and this surface are one of many combinations that were calculated for comparison, and need not be a working process.", "equation": "O–SiH(NMe₂)₂* + O → O–SiHO(NMe₂)* + NMe₂", "notation": "A star marks what is bound to the surface. The atoms before a grafted atom count the surface's hydrogens that its ligands have taken, and it may be bonded to more. NMe₂ is dimethylamido.", "surface": "α-cristobalite SiO₂(101) with 4.9 single silanols per nm², carrying the product of O–H* + SiH(NMe₂)₃ → O–SiH(NMe₂)₂* + HNMe₂. Its Si atom is bonded to one O of the face's own", "molecules": ["SiH(NMe₂)₃, tris(dimethylamino)silane (3DMAS)", "O, oxygen atom"], "series": [{"series": "on α-cristobalite SiO₂(101) with 4.9 single silanols per nm²: first SiHL₃ binds at O–H and loses L as HL; and in this step the radical O replaces the grafted group's L, which leaves as a radical", "what_changes": "the ligand L", "here": "NMe₂"}, {"series": "on α-cristobalite SiO₂(101) with 4.9 single silanols per nm²: first a precursor of Si binds at O–H and loses NMe₂ as HNMe₂; and in this step the radical O replaces the grafted group's NMe₂, which leaves as a radical", "what_changes": "the rest of the precursor", "here": "SiH(NMe₂)₃"}, {"series": "on α-cristobalite SiO₂(101) with 4.9 single silanols per nm²: first SiH(NMe₂)₃ binds at O–H and loses NMe₂ as HNMe₂; and in this step the radical O replaces the grafted group's L, which leaves as a radical", "what_changes": "which ligand L reacts", "here": "NMe₂"}, {"series": "on α-cristobalite SiO₂(101) with 4.9 single silanols per nm²: first SiH(NMe₂)₃ binds at O–H and loses NMe₂ as HNMe₂; and in this step the radical R replaces the grafted group's NMe₂, which leaves as a radical", "what_changes": "the radical R", "here": "O"}], "method": {"slab": "The slab was cut from the bulk crystal, with two sheets of tetrahedra. Its lowest layers are held at the bulk's places, and their cut bonds are capped with H. Its top was annealed with the learned potential PET-MAD-S 1.6, and r²SCAN+rVV10 then chose among several forms. The cell has r²SCAN+rVV10's own lattice constants. For this record DFT relaxed all but the 40 held atoms of the slab's 131 (Si₃₃C₄H₂₈N₂O₆₄), in a periodic cell of 12.86 by 12.86 Å at 99° (1.63 nm²) that is 25 Å high. Any DFT that went into making the slab beforehand, as for its lattice constants, was done in our DFT code, another plane-wave PAW code.", "dft": "Plane-wave PAW DFT in VASP 6.6.1, with a cutoff of 500 eV, the Γ point alone, Gaussian smearing of 0.01 eV and a dipole correction. Each gas is one molecule in a box, at the same cutoff. The PAW datasets are VASP's C_GW_new, H_GW, N_GW_new, O_GW_new and Si, whose projectors are applied in real space on slabs. Structures were converged on r²SCAN+rVV10's own forces, to 0.03 eV/Å unless a doubt says otherwise, by our optimiser, in which a learned potential only chooses the next point. Each energy is then a single point from a fresh start, with its total moment held at a whole number. Where a closed shell on a slab had orbitals that polarise easily, or a narrow gap, a start with opposed moments was tried too, and a triplet if that won, if the gap was narrow or, in r²SCAN+rVV10, if one atom had filled and empty levels close together. A molecule with a small gap was tried at other total moments. Other methods began from r²SCAN+rVV10's moments, and on a slab kept an open shell's total. The lowest state is given, and that search can miss a lower one. The values in HSE06-D3(BJ), rev-vdW-DF2 and RPBE are such single points on r²SCAN+rVV10's structures, and not those methods' own minima or saddles. RPBE has no dispersion term, so can put a state that dispersion binds, as it does a large adsorbed molecule, far too high. Short launches in RPBE start each run, seed its spins, and print the charges of r²SCAN+rVV10's orbitals, which they then hold still. Their energies and forces, of which VASP can warn, aren't used.", "search": "Paths were searched with the potential PET-MAD (PET-MAD-S 1.6, learned from r²SCAN without spin), with D3(BJ) added. From 2 choices of reacting atoms it relaxed 160 poses with the bonds half made, tried to climb from 0 of them to saddles, and drove the bonds from 52 other starts, and found 0 paths. A path, or another reaction altogether, may exist.", "zero_point_terms": "They are harmonic, from the vibrations of 14 atoms at and around the reacting bonds, with all the others held. Each is for r²SCAN+rVV10's own states, and needn't suit a method whose value is between others. DFT's are from central differences of 0.03 Å, which soften the turning of an X–H, so that a free H₂'s or HF's reads up to about 200i cm⁻¹. "}, "known_errors": ["This sort of step hasn't been checked against measurements. Where 17 of our saddles' energies from the gas were set against experiments, mostly for small molecules on silicon and metals, r²SCAN+rVV10 was off by 0.38 eV on average (70% of their mean size), and too low in 16. On the same structures the error was 0.30 eV (55%) in rev-vdW-DF2, 0.28 eV (51%) in RPBE. These checks, and any counts of repeated searches, are from calculations in our DFT code, another code. On our DFT code's structures for 81 cases, VASP's barriers and energies differed from that code's by a mean 0.016 eV in r²SCAN+rVV10 (1.4% of their mean size), by 0.009 eV or less in HSE06-D3(BJ) and RPBE (under 1%), and by 0.031 eV in rev-vdW-DF2 (3%). In the 38 quickest of 64 cases that were repeated whole, r²SCAN+rVV10's values differed by a median 0.013 eV (1%). But three of those searches ended with another path or site, and had values up to fourfold, or 1.5 eV, apart.", "In 97 random steps of this kind, searched with one potential, a second search with twice the tries found a path more than 0.1 eV lower, or one with no barrier, in 16, where barriers averaged 0.9 eV. Three slower ones hadn't ended, and neither search can find a mechanism that wasn't among its routes.", "In our DFT code, a finer k-mesh moved barriers and reaction energies by under 0.01 eV on average (under 1%), and by 0.17 eV at most.", "Energies are electronic ones, extrapolated to no smearing, with no zero-point, thermal or entropy terms and no spin–orbit coupling. They hold for this slab and coverage, and the slab's size wasn't varied for this case."], "reacting_bonds": {"where_the_product's_search_began": "at the grafted Si", "bonds_to_form": ["Si112–O132"], "bonds_to_break": ["Si112–N124"]}, "outcome": "No path for this step was found, so the barrier is unknown. One search ended thus: “The search with the potential found no path.” The product is the lowest that a separate search with the potential found, relaxed by DFT. Another try, which DFT followed, gave no path either.", "values": [{"quantity": "barrier", "definition": "No path was found.", "eV": null}, {"quantity": "reaction energy", "definition": "The energy of the products apart less that of the reactants apart. It's negative where the step releases energy.", "eV": {"r²SCAN+rVV10": -2.15, "HSE06-D3(BJ)": -1.77, "rev-vdW-DF2": -2.12, "RPBE": -2.26}, "agreement": "The slab's 3 methods with dispersion agree on the sign, and span 0.38 eV, or 18% of r²SCAN+rVV10's value. RPBE, without dispersion, has the same sign as r²SCAN+rVV10.", "zero_point_term_to_add_eV": {"r²SCAN+rVV10": -0.07}}], "notes": ["HSE06-D3(BJ)'s exact exchange is on VASP's coarser grid (PRECFOCK = Fast). "], "states": {"about": "All of these are r²SCAN+rVV10's, unless a key names another method. An atom's number is its place in the cell, and a bonded neighbour is any atom within about 1.3 times the sum of the covalent radii, which at a saddle can be a mere contact. Stiff vibrations are the harmonic ones above 1300 cm⁻¹, of the atoms around the reacting bonds alone. An atom's moment is that within its Voronoi cell. A slab's gap and edges are those of the whole thin slab at its k-points, surface states and underside included, so they aren't the material's own. Where a molecule has no bound empty level, its LUMO is a state of its box. The dipole is the whole cell's, and is positive where its positive end is on top. Bader's charges are from VASP's smooth valence density, in basins that critic2 found, and in tests lay up to 0.23 e from those of our DFT code (about 6% of Si's, and 10% of H's). ", "in_order": [{"state": "the surface before the step", "is": "a minimum", "lengths_Å": {"Si112–N124": 1.69}, "bonded_neighbours_Å": {"Si112": "H113 1.48, O104 1.63, N124 1.69, N115 1.76", "N124": "C123 1.45, C125 1.45, Si112 1.69"}, "bader_charges_e": {"Si112": 3.01, "N124": -1.58}, "gap_eV": {"r²SCAN+rVV10": 4.43, "HSE06-D3(BJ)": 5.27}, "band_edges_from_the_vacuum_eV": {"r²SCAN+rVV10": {"highest_filled": -5.45, "lowest_empty": -1.02}, "HSE06-D3(BJ)": {"highest_filled": -6.13, "lowest_empty": -0.86}}, "dipole_e_Å": 0.43}, {"state": "the arriving gas", "is": "an atom of O", "bonded_neighbours_Å": {"O132": "none"}, "bader_charges_e": {"O132": 0.0}, "moments_muB": {"molecule": 2.0, "O132": 2.0}}, {"state": "the surface after the step", "is": "a minimum", "lengths_Å": {"Si112–O132": 1.55}, "stiff_vibrations_per_cm": [2239], "bonded_neighbours_Å": {"Si112": "H113 1.48, O132 1.55, O104 1.63, N115 1.86", "O132": "Si112 1.55"}, "bader_charges_e": {"Si112": 3.02, "O132": -1.52}, "moments_muB": {"cell": 1.0, "N115": 0.75}, "gap_eV": {"r²SCAN+rVV10": 1.67, "HSE06-D3(BJ)": 2.82}, "band_edges_from_the_vacuum_eV": {"r²SCAN+rVV10": {"highest_filled": -7.04, "lowest_empty": -5.37}, "HSE06-D3(BJ)": {"highest_filled": -7.85, "lowest_empty": -5.03}}, "dipole_e_Å": 0.42}, {"state": "the leaving gas", "is": "a molecule of C₂H₆N", "bonded_neighbours_Å": {"N124": "C125 1.43, C123 1.43"}, "bader_charges_e": {"N124": -0.84}, "moments_muB": {"molecule": 1.0, "N124": 0.83}, "homo_lumo_gap_eV": {"r²SCAN+rVV10": 3.26, "HSE06-D3(BJ)": 4.38}}]}, "structures": {"about": "Positions in Å of the reacting groups and the atoms that hold them, with the vacuum along +z. The slab is periodic in its plane, so two bonded atoms may be printed a cell apart. The minima and saddles are r²SCAN+rVV10's.", "the surface before the step": "O104 4.86 11.61 14.21; Si112 4.42 11.76 15.77; H113 5.28 10.91 16.61; N115 2.78 11.11 15.83; C123 4.81 13.64 17.72; N124 4.52 13.35 16.33; C125 4.13 14.53 15.57; H126 5.15 12.75 18.24; H127 3.93 14.03 18.25; H128 5.61 14.40 17.79; H129 4.93 15.28 15.56; H130 3.91 14.28 14.53; H131 3.23 15.00 15.99", "the surface after the step": "O104 4.95 11.68 14.29; Si112 5.88 11.01 15.45; H113 5.22 11.33 16.74; N115 7.30 12.21 15.50; O132 6.46 9.59 15.24"}, "run_times": ["search for the lowest product with the learned potential PET-MAD and D3(BJ), 2 runs (132 to 141 atoms): 612 to 885 s each on 16 vCPUs (AMD EPYC, Intel Xeon).", "first guesses at the step's saddles with the learned potential PET-MAD and D3(BJ) (141 atoms): 659 s on 16 vCPUs (AMD EPYC).", "relaxations with a learned potential, and not DFT (131 atoms): 60 s on one shared H100.", "checks of the proposed structures with the learned potential PET-MAD and D3(BJ) (141 atoms): 99 s on 8 vCPUs (AMD EPYC).", "r²SCAN+rVV10 relaxation in VASP, with the learned potential PET-MAD choosing the steps, 4 runs (112 to 131 atoms): 765 to 1,923 s each on 16 vCPUs (AMD EPYC).", "r²SCAN+rVV10 single point in VASP, after a rough start in RPBE, 9 runs (112 to 131 atoms): 283 to 657 s each on 32 vCPUs (AMD EPYC, Intel Xeon).", "r²SCAN+rVV10 relaxation of a molecule in VASP, with the learned potential PET-MAD choosing the steps, 4 runs (1 to 29 atoms): 120 to 1,758 s each on 8 vCPUs (AMD EPYC).", "r²SCAN+rVV10 single point of a molecule in VASP, after a rough start in RPBE, 3 runs (1 to 29 atoms): 243 to 621 s each on 8 vCPUs (AMD EPYC, Intel Xeon).", "r²SCAN+rVV10 relaxation in VASP, with the learned potential PET-MAD choosing the steps, 5 runs (123 to 131 atoms): 679 to 2,025 s each on 32 vCPUs (AMD EPYC, Intel Xeon).", "search for the step's paths with the learned potential PET-MAD and D3(BJ) (132 atoms): 6,121 s on 16 vCPUs (AMD EPYC).", "rev-vdW-DF2 single point of a molecule in VASP, after a rough start in RPBE, 2 runs (1 to 9 atoms): 205 to 219 s each on 8 vCPUs (AMD EPYC).", "RPBE single point of a molecule in VASP, after a rough start in RPBE, 2 runs (1 to 9 atoms): 118 to 132 s each on 8 vCPUs (AMD EPYC).", "HSE06-D3(BJ) single point of a molecule in VASP, after a rough start in RPBE, 2 runs (1 to 9 atoms): 114 to 144 s each on 8 vCPUs (AMD EPYC).", "rev-vdW-DF2 single point in VASP, after a rough start in RPBE, 2 runs (123 to 131 atoms): 291 to 421 s each on 16 vCPUs (AMD EPYC).", "RPBE single point in VASP, after a rough start in RPBE, 2 runs (123 to 131 atoms): 176 to 369 s each on 16 vCPUs (AMD EPYC, Intel Xeon).", "HSE06-D3(BJ) single point in VASP, after a rough start in RPBE, 2 runs (123 to 131 atoms): 759 to 1,180 s each on 32 vCPUs (AMD EPYC, Intel Xeon).", "r²SCAN+rVV10 force constants by finite differences in VASP, 2 runs (123 to 131 atoms): 6,666 to 7,937 s each on 32 vCPUs (AMD EPYC).", "r²SCAN+rVV10 force constants by finite differences in VASP, 2 runs (1 to 9 atoms): 680 to 6,900 s each on 8 vCPUs (AMD EPYC).", "r²SCAN+rVV10 search for saddles and their ends in VASP, with the learned potential PET-MAD choosing the steps (132 atoms): 86,412 s on 32 vCPUs (Intel Xeon)."]}